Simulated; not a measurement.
{"formula": "BaScS2F", "space_group": "P4/mmm", "property": "refractive index and optical absorption", "method": {"name": "r²SCAN by independent particles, moved to HSE06's gap, without excitons, local fields, phonons or spin–orbit coupling", "program": "dft", "known_error": "In our tests on 54 crystals with direct gaps over 1.2 eV, it missed the refractive index measured below the gap by 3% on average, while Abbe numbers were about a quarter too high, and absorption near the edge was often only half the measured."}, "notes": ["The onsets share the error of HSE06's gap. In our tests on 150 semiconductors to which it gave 1 to 4 eV, HSE06 missed the measured gap by 0.3 eV on average, and was up to about 1 eV too narrow in ionic ones.", "The remaining notes are on the crystal's structure and ground state.", "The gap in r²SCAN is typically 20 to 30% too narrow, by our tests."], "values": {"refractive_index_at_long_wavelengths": 2.27, "electronic_permittivity": 5.15, "refractive_index_at_589_nm": 2.42, "refractive_index_at_589_nm_by_polarisation": {"across c": 2.57, "along c": 2.09}, "birefringence_at_long_wavelengths": 0.342, "birefringence_at_589_nm": 0.476, "abbe_number": null, "onset_of_direct_absorption_at_1_per_μm_eV": 2.65, "onset_above_band_gap_eV": 0.39, "onset_of_direct_absorption_at_10_per_μm_eV": 3.22, "direct_absorption_at_589_nm_per_μm": 0, "efficiency_of_an_ideal_solar_cell_0.5_μm_thick_by_direct_absorption_percent": 7.9}, "structure": {"cell": {"a": 5.106, "c": 4.153}, "sites": [["Ba", "1a", 0, 0, 0], ["Sc", "1d", 0.5, 0.5, 0.5], ["S", "2e", 0, 0.5, 0.5], ["F", "1c", 0.5, 0.5, 0]], "relaxed_in": "r²SCAN", "starting_structure": "a calculated one from the Alexandria database"}, "ground_state": {"method": "r²SCAN", "program": "dft", "energy_above_hull_meV_per_atom": 0, "magnetic_order": "none"}, "notes_on_the_results": {"notes": ["Every transition is moved up by 0.66 eV, which makes the least direct gap 2.64 eV, as in HSE06. The band gap in HSE06 is 2.26 eV, and without phonons nothing is absorbed between the two.", "The transition across r²SCAN's least direct gap, at Γ, is allowed: its Kane energy 2|p|²/m is 3.45 eV, as a mean over polarisations (5.2 across c and 0.00 along c). That is summed over the 2 transitions within about 0.03 eV of the lowest.", "Some polarisation reaches 1 per μm at 2.64 eV, and at 4.06 eV all of them do, a spread of 1.41 eV. By axis, it is first reached at 2.64 eV across c and 4.06 eV along c.", "Up to 10 eV, the mean ε₂, smoothed, has peaks of 5.0 at 4.5 eV and 6.8 at 7.2 eV.", "The mean index rises by 0.1823 from 656 to 486 nm, for an Abbe number of 7.8, which doesn't count, since the crystal absorbs at or near those wavelengths.", "Sunlight (AM1.5G) offers 9.6 mA/cm² above the band gap of 2.26 eV, of which a film 500 nm thick on a mirror, with no reflection at its front, absorbs 4.4 by direct transitions. With only the radiative loss of a perfect absorber with that gap, a film's efficiency would be 7.9%. With so indirect a gap a real film also absorbs with a phonon's help, as silicon does, and could be far more efficient."]}, "run_times": {"this_property": ["HSE06 single point with band energies (5 atoms, 108 k-points, bands at 2 k-points): 10 s on 16 vCPUs (AMD EPYC).", "r²SCAN single point with independent-particle optics, 2 runs (5 atoms, 144 k-points): 4 s (1 k-point for the optics, 19 empty bands) and 79 s (32 empty bands) on 4 vCPUs (AMD EPYC).", "Together these used 8.2 vCPU-minutes."]}}